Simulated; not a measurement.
{"property": "migration barrier, by several methods", "host": "Al2O3", "host_structure": "corundum", "defect": "interstitial Mn", "charge": 3, "unpaired_electrons": 2, "definition": "The highest point of the lowest path that was found on which the guest can travel without end in at least one direction, counted from the defect's lowest form (a form is a relaxed local minimum), at a fixed charge and spin. As for diffusion in equilibrium, the path needn't pass through that form, though a guest that starts there has to get out of it first. The guest may take a host atom's site while that atom stays beside it (within 3.3 Å for the lowest form, unless the path has a lower one, and about 4.7 Å on the way, or 0.3 Å more in the larger cell). It leaves out the energy to form the defect, and any trapping at others. That path is r²SCAN's, for travel in all three dimensions. A rough first look in r²SCAN tried the charges +3, +2, +1 and 0. This one was taken as the lowest of those over part of the gap. It needn't be the stable one at a given Fermi level.", "in_every_method": "The structures are r²SCAN's, in fixed supercells on the host's r²SCAN lattice, and the other methods' values are at those. A method shares the doubts of those that it builds on. There is no zero-point, thermal or spin–orbit term, and the two functionals have no added dispersion term. The number of unpaired electrons is held. A charged cell has a uniform background, and no correction, which would nearly cancel in a barrier.", "check_against_measurements": "The only measured barriers of interstitials in oxides were of H, Li and He in TiO₂, SnO₂ and In₂O₃. The methods agreed far better with each other than with those. The search can miss a lower form or path, which no later method would mend, and a measured barrier can include trapping or be along a harder direction.", "methods": [{"method": "r²SCAN", "program": "dft", "how": "Plane-wave PAW DFT, on the host's r²SCAN lattice, with the supercell fixed and all atoms free. Forms were relaxed from many starts and joined by climbing-image elastic bands, in r²SCAN at 420 eV, in 80 sites with one mean-value k-point. The search then went on from its low forms and hops in 270 sites with the Γ point. In all it took 214 relaxations and 201 bands in r²SCAN. r²SCAN's barrier is from single points on the deciding structures, at 520 eV with one mean-value k-point. Those runs were made earlier, and aren't among the times below.", "known_error": "It missed 5 measured barriers in oxides by 0.42 eV on average (at worst 1.16 too low).", "doubts": ["Some of these results are doubtful; see the notes after them."], "barrier_eV": 3.64, "notes_on_the_results": {"doubts": ["If the spin changes on the way, to 4 unpaired electrons, the barrier in r²SCAN could be as low as 2.45 eV. The crossing between the spins wasn't calculated.", "In HSE06 the form with 4 unpaired electrons is 0.11 eV lower, and its own barrier is 2.27 eV. That was in the earlier runs, in which HSE06 also relaxed the structures."]}}, {"method": "HSE06", "program": "dft", "how": "r²SCAN's value, plus the change from r²SCAN to HSE06 in self-consistent single points, in 80 sites at 520 eV with one mean-value k-point.", "known_error": "It missed 5 measured barriers in oxides by 0.44 eV on average (at worst 1.17 too low).", "barrier_eV": 3.63}, {"method": "RPA+ on r²SCAN's orbitals", "program": "dft", "how": "r²SCAN's value, plus the change from r²SCAN to exact exchange with random-phase correlation and a local short-range correction, evaluated once on r²SCAN's orbitals. That is for the whole cell of 80 sites at 500 eV, without the cores' correlation, at the one k-point (½, ½, 0).", "known_error": "It missed 5 measured barriers in oxides by 0.47 eV on average (at worst 1.16 too low). Another k-point moved its change by up to 0.24 eV in a test with a small gap, and by 0.03 or less in four others.", "barrier_eV": 4.14, "each_run_with_its_scf": ["7.5 minutes on 32 vCPUs, with 18 GiB", "10.6 minutes on 32 vCPUs, with 18 GiB"]}, {"method": "RPA+ on HSE06's orbitals", "program": "dft", "how": "HSE06's value, plus the change from HSE06 to exact exchange with random-phase correlation and a local short-range correction, evaluated once on HSE06's orbitals. That is for the whole cell of 80 sites at 500 eV, without the cores' correlation, at the one k-point (½, ½, 0).", "known_error": "It missed 5 measured barriers in oxides by 0.47 eV on average (at worst 1.16 too low). Other k-points moved its change by up to 0.05 eV in five hops in Si and Ge.", "barrier_eV": 4.15, "each_run_with_its_scf": ["11.6 minutes on 32 vCPUs, with 26 GiB", "12.1 minutes on 32 vCPUs, with 26 GiB"]}, {"method": "CCSD(T) embedded in RPA+", "program": "dft", "how": "The value in RPA+ on HSE06's orbitals, plus the change when coupled cluster with singles, doubles and perturbative triples replaces it for a region around the defect, in the same cell and at the same k-point. It keeps about 8 to 11 virtual natural orbitals for each occupied one, with an MP2 correction for more. The rest of the crystal stays in RPA+.", "known_error": "It missed 5 measured barriers in oxides by 0.46 eV on average (at worst 1.13 too low). A larger region or more virtual orbitals moved it by up to 0.03 eV in five simple closed-shell hops.", "why_null": "It wasn't run, since a region of whole shells, with all the nearest neighbours of the atoms that change, would have over about 33 occupied orbitals, the limit that was set for these machines' memory.", "barrier_eV": null}], "structures": {"about": "r²SCAN's places in the smaller cell, in Å, of the atoms near the change, at the minimum and then at the saddle, where like atoms are paired by nearness. The saddle needn't lie beside the minimum, so the arrows needn't show a single hop, and an atom's periodic image may be nearer to the guest than the place that is shown.", "unit_cell_ang": [[4.759, 0.0, 0.0], [-2.379, 4.121, 0.0], [0.0, 0.0, 12.995]], "supercell_ang": [[4.759, 8.242, 0.0], [-4.759, 8.242, 0.0], [0.0, -5.495, 8.663]], "atoms": ["Mn 0.00 0.00 0.00 → 1.61 1.80 0.05", "Al -0.02 2.84 0.25 → -0.12 2.80 1.93", "Al 2.45 1.43 -0.25 → 2.52 1.37 -2.14", "O 0.83 1.34 1.07 → 0.76 1.30 1.47", "O 1.43 2.73 -1.07 → 1.68 2.80 -1.39", "O -1.65 2.61 1.07 → -1.70 2.66 1.12", "O 0.74 4.25 1.08 → 0.74 4.18 1.13", "O 4.05 1.49 -1.08 → 4.05 1.48 -1.18", "O 3.28 0.01 -3.22 → 3.22 0.07 -3.23", "O 1.58 -0.05 -1.07 → 1.66 0.04 -1.12", "O -0.93 4.12 3.25 → -0.82 4.02 3.16", "O 3.09 2.62 1.08 → 2.97 2.65 1.09", "O -0.73 3.99 -1.08 → -0.73 4.10 -1.20", "O -1.58 0.05 1.07 → -1.65 0.13 1.13", "O -0.75 1.39 -1.07 → -0.56 1.46 -1.10", "O -0.83 -1.34 -1.07 → -0.91 -1.38 -1.09", "O 0.75 -1.39 1.07 → 0.73 -1.49 1.06", "O 3.10 2.86 -3.25 → 3.18 2.67 -3.36", "O 3.08 0.12 1.07 → 3.06 0.09 1.22", "O 0.71 1.29 -3.31 → 0.90 1.30 -3.26", "O -0.77 1.26 3.31 → -0.78 1.43 3.28", "O 1.63 2.84 3.22 → 1.54 2.82 3.24", "Al 0.00 0.00 2.26 → -0.08 -0.16 2.00", "Al 0.00 0.00 -2.27 → -0.02 -0.03 -1.94", "Al 2.39 1.38 -4.10 → 2.36 1.35 -4.48", "Al 0.00 2.76 4.10 → 0.03 2.74 4.37", "Al 2.41 1.37 2.43 → 2.40 1.27 2.52", "Al 0.02 2.78 -2.44 → -0.03 2.82 -2.31", "Al 4.76 2.75 0.24 → 4.67 2.67 0.20", "Al 0.00 5.49 -0.25 → -0.02 5.40 -0.25", "Al 4.76 2.75 -2.43 → 4.88 2.77 -2.42", "Al -2.37 4.13 1.92 → -2.51 4.18 1.67", "Al 4.76 0.01 -1.92 → 4.90 -0.04 -1.72", "Al -2.40 1.40 2.44 → -2.49 1.35 2.39", "Al 0.00 5.49 2.43 → 0.02 5.58 2.40", "Al 2.40 -1.41 -2.44 → 2.39 -1.45 -2.42", "Al -2.45 -1.43 0.25 → -2.39 -1.35 0.27", "Al 0.02 -2.84 -0.25 → 0.00 -2.75 -0.27", "Al 2.47 -1.41 0.25 → 2.42 -1.29 0.26", "Al -2.47 1.41 -0.25 → -2.20 1.46 -0.26", "Al 2.37 4.13 1.92 → 2.40 4.18 1.95", "Al 2.39 4.12 -1.92 → 2.44 4.30 -1.95", "O -1.44 5.48 1.08 → -1.45 5.49 1.05", "O 4.02 3.99 -1.08 → 4.04 4.00 -1.14", "O 3.82 -1.36 -1.08 → 3.82 -1.33 -1.06", "O 5.49 1.25 -3.25 → 5.55 1.24 -3.20", "O 1.65 -2.61 -1.07 → 1.66 -2.58 -1.09", "O -1.43 -2.74 1.07 → -1.47 -2.72 1.09", "O -3.09 -0.13 -1.07 → -2.99 -0.07 -1.04", "O -3.11 2.88 3.22 → -3.18 2.86 3.16"]}, "run_times": ["r²SCAN single point, in the DFT code, 2 runs (81 atoms): 8 to 20 s each on 16 vCPUs (AMD EPYC).", "HSE06 single point, in the DFT code, 2 runs (81 atoms): 45 to 95 s each on 16 vCPUs (AMD EPYC).", "RPA+ single point on r²SCAN's orbitals, in the DFT code, 2 runs (81 atoms): 453 to 638 s each on 32 vCPUs (AMD EPYC).", "RPA+ single point on HSE06's orbitals, in the DFT code, 2 runs (81 atoms): 694 to 725 s each on 32 vCPUs (AMD EPYC)."]}